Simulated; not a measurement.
{"series": "Capture at the levels of S_O–Ti_Ga in β-Ga₂O₃", "what_changes": "the charge", "about": "These values are gathered from the members' own records, and the series may have further members that aren't given here. A pair of members is compared in the methods that have both. The methods disagree on it if two put it in opposite orders, each by more than any stated margin, and it's otherwise too close to tell if one is within that margin. Signs are counted likewise. A percentage is null where the mean size is within the margin. Agreement between methods doesn't show that they're right.", "quantities": [{"quantity": "the level above the valence band, in eV", "methods_and_checks": ["DFT, in supercells of 120 to 224 sites, with the screened hybrid HSE06, r²SCAN with 1/ε∞ of exact exchange (DD-r²SCAN), the middle-range hybrid HISS and plain r²SCAN. Each has its own band edges and its own curves, along the line between the two charges' minima. A small v is a vacancy. HSE06's levels passed their lab check, missing 55 measured ones, mostly in Si, Ge and GaN, by 0.13 eV on average (10% of the gap), while HISS's and r²SCAN's failed it. HSE06's differences within a host missed by 0.14 eV, nearly their own mean size, its only three in oxides were about 0.4 eV too shallow, and no gate oxide or silicon nitride was checked."], "members": [{"member": "(+3/+2)", "note": "It lies on site 1 of O's 3 kinds (3 Ga at a mean 1.91 Å in the crystal) and site 2 of Ga's 2 kinds (6 O at a mean 2.00 Å in the crystal). +2 is never the stable charge. Its own record has further notes.", "HSE06": 1.86, "r²SCAN": 0.72}, {"member": "(+2/+1)", "note": "It lies on site 1 of O's 3 kinds (3 Ga at a mean 1.91 Å in the crystal) and site 2 of Ga's 2 kinds (6 O at a mean 2.00 Å in the crystal). +2 is never the stable charge. Its own record has further notes.", "r²SCAN": 0.06}, {"member": "(+1/0)", "note": "It lies on site 1 of O's 3 kinds (3 Ga at a mean 1.91 Å in the crystal) and site 2 of Ga's 2 kinds (6 O at a mean 2.00 Å in the crystal). Its own record has further notes.", "HSE06": 3.37, "DD-r²SCAN": 3.86, "HISS": 3.62, "r²SCAN": 2.82}]}, {"quantity": "the mean of the two charges' relaxation energies, in eV", "methods_and_checks": ["DFT, in supercells of 120 to 224 sites, with the screened hybrid HSE06, r²SCAN with 1/ε∞ of exact exchange (DD-r²SCAN), the middle-range hybrid HISS and plain r²SCAN. Each has its own band edges and its own curves, along the line between the two charges' minima. A small v is a vacancy. These missed their lab check: 20 in HSE06, mostly in GaN, were too large by 0.17 eV on average (53% of their mean), as an offset and not a factor, though changes within a host were good to 28%."], "members": [{"member": "(+3/+2)", "note": "It lies on site 1 of O's 3 kinds (3 Ga at a mean 1.91 Å in the crystal) and site 2 of Ga's 2 kinds (6 O at a mean 2.00 Å in the crystal). +2 is never the stable charge. Its own record has further notes. In r²SCAN the relaxation energy of S_O–Ti_Ga(+3) is from a calculated point that the curves leave out, where the carrier has partly spread.", "HSE06": 2.25}, {"member": "(+2/+1)", "note": "It lies on site 1 of O's 3 kinds (3 Ga at a mean 1.91 Å in the crystal) and site 2 of Ga's 2 kinds (6 O at a mean 2.00 Å in the crystal). +2 is never the stable charge. Its own record has further notes. r²SCAN's rests on an extended curve.", "HSE06": 1.08, "r²SCAN": 0.79}, {"member": "(+1/0)", "note": "It lies on site 1 of O's 3 kinds (3 Ga at a mean 1.91 Å in the crystal) and site 2 of Ga's 2 kinds (6 O at a mean 2.00 Å in the crystal). Its own record has further notes. r²SCAN's rests on an extended curve.", "HSE06": 0.94, "r²SCAN": 0.81}]}, {"quantity": "the classical barrier to capturing an electron, in eV, where the level is in the gap and the curves give one under 2.5", "methods_and_checks": ["DFT, in supercells of 120 to 224 sites, with the screened hybrid HSE06, r²SCAN with 1/ε∞ of exact exchange (DD-r²SCAN), the middle-range hybrid HISS and plain r²SCAN. Each has its own band edges and its own curves, along the line between the two charges' minima. A small v is a vacancy. These missed their lab check: half of 16 in HSE06 were 0.12 to 2.3 eV where the measured activation energy is under 0.09, so a high one doesn't show that the real capture is slow."], "members": [{"member": "(+3/+2)", "note": "It lies on site 1 of O's 3 kinds (3 Ga at a mean 1.91 Å in the crystal) and site 2 of Ga's 2 kinds (6 O at a mean 2.00 Å in the crystal). +2 is never the stable charge. Its own record has further notes. r²SCAN's rests on an extended curve. In HSE06 the carrier moves to other atoms on the way to the conduction band, and the curves follow it.", "r²SCAN": 0.01}, {"member": "(+2/+1)", "note": "It lies on site 1 of O's 3 kinds (3 Ga at a mean 1.91 Å in the crystal) and site 2 of Ga's 2 kinds (6 O at a mean 2.00 Å in the crystal). +2 is never the stable charge. Its own record has further notes."}, {"member": "(+1/0)", "note": "It lies on site 1 of O's 3 kinds (3 Ga at a mean 1.91 Å in the crystal) and site 2 of Ga's 2 kinds (6 O at a mean 2.00 Å in the crystal). Its own record has further notes. r²SCAN's rests on an extended curve.", "HSE06": 0.0}]}, {"quantity": "the classical barrier to capturing a hole, in eV, where the level is in the gap and the curves give one under 2.5", "methods_and_checks": ["DFT, in supercells of 120 to 224 sites, with the screened hybrid HSE06, r²SCAN with 1/ε∞ of exact exchange (DD-r²SCAN), the middle-range hybrid HISS and plain r²SCAN. Each has its own band edges and its own curves, along the line between the two charges' minima. A small v is a vacancy. These missed their lab check: half of 16 in HSE06 were 0.12 to 2.3 eV where the measured activation energy is under 0.09, so a high one doesn't show that the real capture is slow."], "members": [{"member": "(+3/+2)", "note": "It lies on site 1 of O's 3 kinds (3 Ga at a mean 1.91 Å in the crystal) and site 2 of Ga's 2 kinds (6 O at a mean 2.00 Å in the crystal). +2 is never the stable charge. Its own record has further notes."}, {"member": "(+2/+1)", "note": "It lies on site 1 of O's 3 kinds (3 Ga at a mean 1.91 Å in the crystal) and site 2 of Ga's 2 kinds (6 O at a mean 2.00 Å in the crystal). +2 is never the stable charge. Its own record has further notes. r²SCAN's rests on an extended curve.", "HSE06": 0.01}, {"member": "(+1/0)", "note": "It lies on site 1 of O's 3 kinds (3 Ga at a mean 1.91 Å in the crystal) and site 2 of Ga's 2 kinds (6 O at a mean 2.00 Å in the crystal). Its own record has further notes."}]}]}